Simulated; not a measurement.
{"fragment": "N2", "formula": "N2", "face": "γ-TiAl(110)", "about": "Part of a network of reactions for the thermal atomic layer deposition of TiAl on itself. The slab was cut from the crystal at rev-vdW-DF2's lattice (a = 2.808, c = 4.064 Å), and is 8.4 Å thick, with its lowest 57% of atoms held and Al outermost. Its indices are those of the usual four-atom cell, whose a is √2 times that one. In rev-vdW-DF2 it had the lowest surface energy, by only 1 to 3%, of 8 endings of 5 low-index faces that aren't polar, each in its smallest cell, at chemical potentials midway between those of the film's equilibria with its two neighbouring solids. In rev-vdW-DF2's tests of this slab with Cl, CO and an adatom, a finer k-mesh than the energies' moved an energy of adsorption by up to 0.02 eV (1.3%), a wider cell (where the site was the same) by 0.02 eV (1.4%), and more held layers by 0.09 eV (6.0%), where the percentages are of those energies' mean size. The film is taken to be this form of the crystal, though it may grow in another, or be amorphous. The clean slab has no moment in rev-vdW-DF2, but r²SCAN+rVV10 has a magnetic state that is 5 meV an atom lower, which isn't used.", "method": "Plane-wave PAW DFT. rev-vdW-DF2 made the structures and vibrations, from starts that learned potentials proposed, and r²SCAN+rVV10, optB88-vdW and RPBE are single points on those structures. optB88-vdW is close kin to rev-vdW-DF2, so their agreement shows little, and RPBE has no dispersion, so it binds large fragments too weakly. A star marks what is adsorbed. Each fragment is alone in its cell on a clean face, where a film that grows is crowded and rough. Energies are electronic, with no zero-point energy unless they say so. The slab is Al48Ti36, with its lowest 48 atoms held, in a cell of 1.37 nm² by 22.5 Å, with a dipole correction. Its k-mesh is 2×2 shifted for structures and 3×3 for energies, which are extrapolated from a Gaussian smearing of 0.2 eV. Each energy had a search for lower electronic states. rev-vdW-DF2's also tested for a magnet, and the other methods have spin only where it found one. Free molecules and solids were relaxed in rev-vdW-DF2 too, in cells and meshes of their own, and each method has one cutoff for them and the slab. Atoms count as bonded within 1.22 times the sum of their covalent radii plus 0.1 Å, and hollows of different stacking aren't told apart. Wavenumbers are with the slab held still, so by the reduced mass the stretch of a bond to one of its atoms is too low, by up to about half where that atom is much the lighter.", "search": "The learned potential PET-MAD relaxed 40 starts, which were made by docking it at random sites. It then tried 16 changes to the lowest. Another learned potential relaxed 48 more starts. DFT relaxed 3 of the proposed structures.", "known_errors": ["Against 9 binding energies of H, O and small molecules on Ru, Rh and Ir, derived from measurements, the mean absolute error was 0.33 eV (29% of the mean size) in rev-vdW-DF2, 0.49 (43%) in r²SCAN+rVV10, 0.33 (29%) in optB88-vdW and 0.29 (25%) in RPBE. In rev-vdW-DF2, all of them were too strong. RPBE's error is mostly that of NH₃ and two alkanes, which it binds too weakly or not at all. In rev-vdW-DF2, 7 differences between them of over 0.2 eV (0.61 on average) were 25% off, and 100% had the right sign. So rev-vdW-DF2 missed our pass mark (0.2 eV and 25%, with differences under 50% off and 85% right in sign). Trends between faces are barely tested. No measured case had a halogen, a precursor or a large ligand, or was on Mo or a compound.", "A random 75 early fragments were searched again, about three times as hard and from another seed. In rev-vdW-DF2 that found a state over 0.1 eV lower (3% of a mean formation energy) in 6 of them, by at most 0.8 eV. The larger ones among them had had about 50 to 65 starts on PET-MAD, where later ones have 112."], "adsorption_energy_eV": {"reaction": "N2(g) → N2*", "rev-vdW-DF2": -1.24, "r²SCAN+rVV10": -1.24, "optB88-vdW": -1.27, "RPBE": -0.26, "range": "1.01 eV, 101% of their mean size (0.03 eV without RPBE)", "signs": "agree"}, "formation_energy_eV": {"reaction": "2 NH3(g) → N2* + 3 H2(g)", "rev-vdW-DF2": 0.44, "r²SCAN+rVV10": 0.75, "optB88-vdW": 0.27, "RPBE": 1.35, "range": "1.08 eV, 154% of their mean size (0.48 eV without RPBE)", "signs": "agree"}, "desorption": {"about": "Whole, by detailed balance with an ideal gas, assuming that every collision sticks with no barrier, on 15 sites a nm². It may react sooner. The adsorbate's atoms vibrate harmonically on a rigid slab, with imaginary modes and those under 50 cm⁻¹ raised to that, which understates the entropy of what is loosely bound.", "°C": [200, 300, 400], "rev-vdW-DF2_zero_point_change_on_adsorbing_eV": 0.05, "free_energy_of_adsorption_at_10_Pa_eV": {"rev-vdW-DF2": [-0.04, 0.21, 0.46], "r²SCAN+rVV10": [-0.03, 0.22, 0.47], "optB88-vdW": [-0.07, 0.18, 0.43]}, "log10_rate_constant_per_s": {"rev-vdW-DF2": [3.8, 6.0, 7.6], "r²SCAN+rVV10": [3.8, 6.1, 7.6], "optB88-vdW": [3.4, 5.7, 7.3], "range": [0.4, 0.4, 0.3]}, "unbound_at_this_structure_or_too_weakly_bound_for_a_rate_in": ["RPBE"]}, "in_rev-vdW-DF2": {"bonded": "N to 1 Al and 2 Ti (×2)", "bonds_to_the_slab_Å": {"N1–Al(s)": [1.86], "N1–Ti(s)": [1.99, 2.33], "N2–Al(s)": [1.86], "N2–Ti(s)": [1.99, 2.33]}, "own_bonds_Å": {"N1–N2": 1.35}, "bader_charge_e": -2.27, "bader_charges_e": {"N1": -1.14, "N2": -1.14}, "work_function_eV": {"clean": 4.29, "with_it": 4.22}, "d_band_centre_of_the_bonded_atoms_when_clean_eV": 1.13, "largest_move_of_a_slab_atom_Å": 0.45, "wavenumbers_cm-1": "247 348 395 447 550 1107", "poses_and_their_eV_above_it_on_the_structures_mesh": [["N to 1 Al and 2 Ti (×2)", 0.0], ["N to 2 Al and 1 Ti (×2)", 0.17], ["N to 2 Al and 1 Ti; N to 1 Al and 2 Ti", 0.22]], "structure_Å": "N1 0.00 0.00 0.36; N2 -1.19 -0.64 0.36; Ti(s) -0.49 -1.66 -1.19; Ti(s) -0.69 1.02 -1.19; Al(s) 1.82 -0.34 0.22; Al(s) -3.01 -0.30 0.22"}, "run_times": ["a search for a fragment's poses with the learned potential PET-MAD (86 atoms): 172 s on 16 vCPUs (Intel Xeon).", "relaxations with a learned potential, and not DFT (86 atoms): 4 s on one shared H100.", "rev-vdW-DF2 relaxation of a slab, 4 runs (84 to 86 atoms): 24 to 63 s each on 16 vCPUs (AMD EPYC, Intel Xeon).", "rev-vdW-DF2 single point on a slab, with a search for lower electronic states, 3 runs (84 to 86 atoms): 16 to 543 s each on 16 vCPUs (AMD EPYC).", "r²SCAN+rVV10 single point on a slab, with a search for lower electronic states, 2 runs (84 to 86 atoms): 80 to 126 s each on 16 vCPUs (AMD EPYC).", "optB88-vdW single point on a slab, with a search for lower electronic states, 2 runs (84 to 86 atoms): 35 to 36 s each on 16 vCPUs (AMD EPYC).", "RPBE single point on a slab, with a search for lower electronic states, 2 runs (84 to 86 atoms): 23 to 32 s each on 16 vCPUs (AMD EPYC).", "rev-vdW-DF2 force constants of an adsorbate by finite differences in the DFT code (86 atoms): 212 s on 16 vCPUs (AMD EPYC)."]}